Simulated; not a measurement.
{"formula": "Cr5Se8", "space_group": "C2/m", "property": "magnetic ground state among collinear orders", "method": {"name": "r²SCAN", "program": "dft", "known_error": "On metals of V to Ni other than oxides and halides in our tests, it told rightly whether a magnet has a net moment or is an antiferromagnet in 82 of 96, made strong magnets' net moments 14% too large on average, and gave moments to 13 of 22 that have no magnetic order. Its competing phases and elements may have used one too. Put on one zero, their energies agreed within 0.13 meV per atom in nine of ten, but about one magnetic run in fifty ended in another state."}, "notes": ["The moments are spins alone, and a site's is that within a sphere whose radius is about 0.4 of its atom's shortest bond.", "A label such as Cr1 counts that element's sites, in the structure's order.", "The polarisation is averaged over about 0.1 eV.", "Moments that are too large can reverse the polarisation's sign, as they do in iron.", "In our tests r²SCAN made most magnetic metals' net moments too large, a few by over half. A weak moment can be several times too large, and even a large one may not be real.", "Without a U, r²SCAN can turn an insulating sulfide or selenide with moments into a metal, as r²SCAN did GaV₄S₈ in our tests, though most such metals had no gap in HSE06 either.", "r²SCAN's large moments on Cr made several metals' volumes over 5% too large in our tests."], "caution": "Some of these results are doubtful; see the notes after them.", "structure": {"cell": {"a": 18.849, "b": 3.613, "c": 9.033, "beta": 104.08}, "sites": [["Cr", "2a", 0, 0, 0], ["Cr", "4i", 0.2956, 0, 0.6591], ["Cr", "4i", 0.3436, 0, 0.0245], ["Se", "4i", 0.0862, 0, 0.8221], ["Se", "4i", 0.1698, 0, 0.4964], ["Se", "4i", 0.2379, 0, 0.1569], ["Se", "4i", 0.4248, 0, 0.8437]], "relaxed_in": "r²SCAN", "starting_structure": "a calculated one from the Open Quantum Materials Database"}, "values": {"magnetic_order": "ferromagnetic", "kind_of_order_is_decided_in_this_method": true, "net_moment_μB_per_formula_unit": 14.0, "magnetisation_T": 0.55, "site_moments_μB": {"Cr1": 2.9, "Cr2": 2.91, "Cr3": 2.87, "Se1": -0.21, "Se2": -0.21, "Se3": -0.14, "Se4": -0.18}, "spin_polarisation_at_fermi_level_percent": 96, "list_of_orders": [{"order": "parallel spins", "energy_meV_per_magnetic_atom": 0}, {"order": "spins opposed in none of the Cr2–Cr3 pairs at 3.20 Å, none of the Cr2–Cr2 pairs at 3.47 Å, none of the Cr1–Cr3 pairs at 3.51 Å, all of the Cr3–Cr3 pairs at 3.89 Å, none of the Cr1–Cr2 pairs at 4.67 Å and none of the Cr2–Cr3 pairs at 4.83 Å", "energy_meV_per_magnetic_atom": 25}, {"order": "spins opposed in none of the Cr2–Cr3 pairs at 3.20 Å, none of the Cr2–Cr2 pairs at 3.47 Å, all of the Cr1–Cr3 pairs at 3.51 Å, none of the Cr3–Cr3 pairs at 3.89 Å, all of the Cr1–Cr2 pairs at 4.67 Å and none of the Cr2–Cr3 pairs at 4.83 Å", "energy_meV_per_magnetic_atom": 27}, {"order": "spins opposed in all of the Cr2–Cr3 pairs at 3.20 Å, none of the Cr2–Cr2 pairs at 3.47 Å, none of the Cr1–Cr3 pairs at 3.51 Å, all of the Cr3–Cr3 pairs at 3.89 Å, all of the Cr1–Cr2 pairs at 4.67 Å and all of the Cr2–Cr3 pairs at 4.83 Å", "energy_meV_per_magnetic_atom": 28}]}, "ground_state": {"method": "r²SCAN", "program": "dft", "energy_above_hull_meV_per_atom": 14}, "notes_on_the_results": {"notes": ["By their coarse meshes of k-points, the list's energies can be several meV off.", "Another structure of this formula, one from the Materials Project in space group C2/m too but with its atoms arranged differently, lies 9 meV per atom below the crystal.", "This is the lowest state found from 28 collinear starts. The list's distances and energies, per Cr, are from rougher runs with fewer k-points, on the structure relaxed from parallel spins. With the two compared states relaxed and with the full k-points, the best other state lies 19.3 meV per Cr higher. The list leaves out further states, from +32 up.", "The minority spin has a gap of 1.45 eV, with the Fermi level within 0.05 eV of its lower edge."]}}